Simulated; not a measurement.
{"formula": "TlMnInCl4", "space_group": "P2_1/m", "property": "magnetic ordering temperature, exchange couplings and magnons", "method": {"name": "r²SCAN+U+rVV10 (U = 1.7 eV on Mn) fit to collinear orders' energies, with a classical Monte Carlo", "program": "The DFT code and UppASD 6.0.2", "known_error": "On oxides and fluorides with a U it was mostly too low, and came within a quarter of the measured ordering temperature for 7 of 9 in our first test but only 1 of 11 in a second, where it gave 0.1 to 2 times the measured one, and it was far too high for a ferromagnetic iodide."}, "notes": ["These values belong to the calculated collinear order, which may well not be the real one, and another order would have others.", "The couplings are from the energies of collinear orders, with the relaxed crystal held. 21 runs were made, in cells of up to 28 atoms. The k-meshes have 12 to 24 points.", "The model leaves out anisotropy, which can hold a collinear order against a small gain.", "The Curie–Weiss temperature is much rougher than an ordering temperature, and can have the wrong sign where couplings compete.", "A coupling's neighbours are the number of such pairs that an atom of its first site has, on average.", "With the same couplings, quantum spins S would have mean-field and Curie–Weiss temperatures (S + 1)/S times as large as these classical ones.", "With a U the couplings and magnons may still be too strong. Classical spins order too low, which can hide that in the temperature.", "The values leave out spin–orbit coupling.", "The remaining notes are on the crystal's structure and ground state.", "In our tests on five chlorides and bromides, the gap in r²SCAN with a U was up to 1.5 eV too narrow.", "With spin–orbit coupling a gap in r²SCAN+U+rVV10 is usually too narrow, so it needn't be nearer the real one than the gap without.", "r²SCAN+U+rVV10 can choose the wrong magnetic order, or give one to a crystal that really has none."], "caution": "Some of these results are doubtful; see the notes after them.", "structure": {"cell": {"a": 6.74, "b": 6.964, "c": 9.085, "beta": 110.12}, "sites": [["Tl", "2e", 0.1893, 0.25, 0.0265], ["Mn", "2e", 0.7967, 0.25, 0.2227], ["In", "2e", 0.301, 0.25, 0.5726], ["Cl", "2e", 0.555, 0.25, 0.3555], ["Cl", "2e", 0.6258, 0.25, 0.9484], ["Cl", "4f", -0.0376, 0.4924, 0.7072]], "relaxed_in": "r²SCAN+U+rVV10 (U = 1.7 eV on Mn)", "starting_structure": "a calculated one from the Alexandria database"}, "values": {"neel_temperature_K": null, "mean_field_temperature_K": null, "curie_weiss_temperature_K": -5.0, "model_keeps_the_order": false, "magnon_bandwidth_meV": null, "mean_spins_with_what_they_induce_μB": {"Mn": 5.0}, "chief_couplings": [{"pair": "Mn–Mn", "distance_Å": 5.78, "neighbours": 2, "spins": "half opposed", "J_meV": -0.19}, {"pair": "Mn–Mn", "distance_Å": 6.61, "neighbours": 2, "spins": "half opposed", "J_meV": -0.13}, {"pair": "Mn–Mn", "distance_Å": 6.74, "neighbours": 2, "spins": "opposed", "J_meV": -0.1}, {"pair": "Mn–Mn", "distance_Å": 6.96, "neighbours": 2, "spins": "opposed", "J_meV": -0.21}, {"pair": "Mn–Mn", "distance_Å": 8.21, "neighbours": 2, "spins": "half opposed", "J_meV": -0.01}, {"pair": "Mn–Mn", "distance_Å": 9.08, "neighbours": 2, "spins": "parallel", "J_meV": -0.01}, {"pair": "Mn–Mn", "distance_Å": 9.27, "neighbours": 2, "spins": "opposed", "J_meV": 0.02}]}, "ground_state": {"method": "r²SCAN+U+rVV10", "program": "dft", "energy_above_hull_meV_per_atom": 76, "magnetic_order": "antiferromagnetic"}, "notes_on_the_results": {"notes": ["They are fitted to E = −Σ J e·e over pairs of unit vectors, so a positive J favours parallel spins. There are 8 couplings, out to 9.3 Å, which take in those of longer bonds. Of the couplings, 1 is too small to tell from none, and taken as none. The fit misses the energies by 0.00 meV per spin, where those energies span 0.99 meV per spin. One of the orders lies 0.06 meV per spin below the calculated order.", "All of one atom's couplings add up to: Mn +0.56 meV. In such a sum each counts as positive where it favours this order. In the model, parallel spins lie 0.92 meV per spin above this order, with the structure held.", "Cooled in UppASD, the model ends in another collinear order, 0.06 meV per spin below this order. That gain is 17.5% of the cooled state's energy. In that state the Mn–Mn pairs at 9.08 Å that are parallel in this order have a mean cosine of −1.00, and the Mn–Mn pairs at 9.27 Å that are opposed in this order have a mean cosine of +1.00.", "In a classical Monte Carlo (UppASD) the cooled state orders at 1.4 K, against 2.6 K in mean field. Since that state isn't the collinear order that was calculated, neither of its temperatures is given as a value. In one direction the order has next to no stiffness, so the Monte Carlo's figure depends much on the shape of the sample that was simulated, and isn't given as a value.", "The remaining notes are on the crystal's structure and ground state.", "The ground state's band edges weren't searched for again with spin–orbit coupling, so its gap with that may be too wide."]}, "run_times": {"this_property": ["r²SCAN+U+rVV10 single point, 19 runs (28 atoms, 12 k-points, spin-polarised): 5 to 27 s each on 16 vCPUs, summing to 4.1 min.", "r²SCAN+U+rVV10 single point, 2 runs (14 atoms, 24 k-points, spin-polarised): 20 to 26 s each on 4 vCPUs (Intel Xeon).", "UppASD, classical Heisenberg Monte Carlo temperature scan with the model's ground state (4 spins and 28 couplings per cell, supercells of some thousands of spins): 23 s on 16 vCPUs (Intel Xeon).", "Together these used 75 vCPU-minutes."]}}